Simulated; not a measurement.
{"formula": "Ca2NiAgN", "space_group": "P4/mmm", "property": "magnetic moments under pressure", "method": {"name": "r²SCAN, from cells of slightly less and more volume with the shape and atoms relaxed, at 0 K", "program": "dft", "known_error": "In our tests of r²SCAN on three strongly magnetic metals, the net moment's fall with pressure was within 12% of the measured one in two of them, but three times too small in YFe₂, and in 29 crystals whose d ln m/d ln V was 1 or more, another meta-GGA found no magnetic order in half, and typically differed by a factor of two in the rest."}, "caution": "The crystal's structure or ground state is in some doubt; see the notes after the results.", "values": {"log_moment_slope_with_log_volume": 1.43, "hydrostatic_bulk_modulus_GPa": 73.2}, "structure": {"cell": {"a": 5.013, "c": 3.608}, "sites": [["Ca", "2e", 0, 0.5, 0.5], ["Ni", "1a", 0, 0, 0], ["Ag", "1c", 0.5, 0.5, 0], ["N", "1b", 0, 0, 0.5]], "relaxed_in": "r²SCAN", "starting_structure": "a calculated one from the Alexandria database"}, "ground_state": {"method": "r²SCAN", "program": "dft", "energy_above_hull_meV_per_atom": 35, "magnetic_order": "antiferromagnetic"}, "notes_on_the_results": {"notes": ["With 2% less and more volume (steps of 0.02 in ln V), and the shape and atoms relaxed, in the same magnetic order, the pressure changes by +1.53 and −1.40 GPa, which is a bulk modulus of 73.2 GPa. Each 1% of volume changes a by 0.42% and c by 0.15%.", "The integral of the spin density's size, which is 0.20 μB per atom, changes by −2.63% when squeezed and by +3.08% when stretched, so d ln m/d ln V is 1.43.", "The remaining notes are on the crystal's structure and ground state.", "DFT often gives a metal weak moments that the real one lacks, so this one's may not be real."]}, "run_times": {"this_property": ["r²SCAN relaxation in a fixed cell, 5 runs (10 atoms, 450 k-points, spin-polarised, 1 step): 14 to 29 s each on 16 vCPUs, summing to 1.8 min."]}}